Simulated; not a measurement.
{"formula": "CoTeS", "space_group": "P3m1", "property": "plasma frequency and Fermi velocity", "method": {"name": "r²SCAN+rVV10", "program": "The DFT code and BoltzTraP2 26.3.1", "known_error": "In our tests on 28 metals, its plasma frequencies missed the measured ones by 13% in the median and were mostly too high, most of all in the magnets Fe and FeSn, at 1.7 and 2.6 times the measured."}, "notes": ["BoltzTraP2 interpolated the bands from 419 irreducible k-points. The sums over the Fermi surface are at 300 K, without spin–orbit coupling. The plasma frequency is Drude's, unscreened. All electrons are taken to have one mean free path λ, which isn't calculated. Correlations that make electrons heavier are left out."], "values": {"plasma_frequency_eV": 4.41, "rms_fermi_velocity_1e5_m_per_s": 5.52, "resistivity_times_mean_free_path_1e-16_ohm_m2": 14.2, "lowest_plasma_frequency_eV": 2.9, "highest_plasma_frequency_eV": 5.0, "resistivity_times_mean_free_path_along_best_axis_1e-16_ohm_m2": 11.1, "resistivity_times_mean_free_path_along_worst_axis_1e-16_ohm_m2": 32.2}, "structure": {"cell": {"a": 3.479, "c": 5.354}, "sites": [["Co", "1a", 0, 0, 0], ["Te", "1b", "1/3", "2/3", 0.2903], ["S", "1c", "2/3", "1/3", 0.8125]], "relaxed_in": "r²SCAN+rVV10", "starting_structure": "a calculated one from the Alexandria database"}, "ground_state": {"method": "r²SCAN+rVV10", "program": "dft", "energy_above_hull_meV_per_atom": 137, "magnetic_order": "none"}, "notes_on_the_results": {"notes": ["The plasma frequency is 5.00 eV in the ab plane and 2.90 along c, with a root mean square of 4.41. On their own k-mesh, these sums have 0.46 states per eV and atom at the Fermi level.", "The resistivity times λ is 11.1 × 10⁻¹⁶ Ω m² in the ab plane and 32.2 along c, with a harmonic mean of 14.2."]}, "run_times": {"this_property": ["r²SCAN+rVV10 single point with band energies, 3 runs (3 atoms, 972 k-points): from 10 s (bands at 161 k-points) to 31 s (bands at 320 k-points) on 4 vCPUs, summing to 66 s.", "BoltzTraP2, band interpolation and Boltzmann transport, 2 runs (3 atoms, 4 bands): 5 s (161 irreducible k-points) and 5 s (419 irreducible k-points) on 4 vCPUs (Intel Xeon).", "Together these used 5.1 vCPU-minutes."]}}